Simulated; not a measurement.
{"series": "on β-Si₃N₄(0001) with 6.0 NH₂ and 6.0 NH per nm²: first MCl₃ binds at N–H and loses Cl as HCl; and in this step NH₃ replaces the grafted group's Cl with NH₂, releasing HCl, helped by one NH₃ from the gas, which leaves bound to the hydrogen halide", "what_changes": "the central atom M", "about": "These values are gathered from the members' own records, and the series may have further members that aren't given here. A pair of members is compared in the methods that have both. The methods disagree on it if two put it in opposite orders, each by more than any stated margin, and it's otherwise too close to tell if one is within that margin. Signs are counted likewise. A percentage is null where the mean size is within the margin. Agreement between methods doesn't show that they're right.", "quantities": [{"quantity": "the adsorption energy, in eV", "methods_and_checks": [{"for": ["Al"], "about": "Plane-wave PAW DFT on slabs in the DFT code, with no zero-point terms. A learned potential proposed the structures, r²SCAN+rVV10 converged them, and any other method is a single point on those. This sort of step missed our check against measurements. Against 4 measured apparent activation energies, of silanes with silica's OH and of water with Al–CH₃, with zero-point terms added, r²SCAN+rVV10 was off by 0.27 eV on average (31% of their mean size), and too low in 2. On the same structures the error was 0.26 eV (30%) in HSE06-D3(BJ), 0.28 eV (33%) in rev-vdW-DF2, 0.48 eV (56%) in RPBE. Of 5 differences over 0.3 eV between those cases, r²SCAN+rVV10 had the right sign in 3, and was off by 0.45 eV (55%) on average. One reference was measured in supercritical CO₂, and one is our slope through two measured rates. No barrier of a metal precursor, or on a nitride, was checked. As a rough test of energies, one molecule's ligand exchanges in r²SCAN+rVV10 released this share of a whole cycle's measured heat, which includes the film's condensation: 72% for Al₂O₃. RPBE has no dispersion term, so can put a state that dispersion binds, as it does a large adsorbed molecule, far too high. The methods' agreement is therefore also counted without it."}, {"for": ["B"], "about": "Plane-wave PAW DFT on slabs in the DFT code, with no zero-point terms. A learned potential proposed the structures, r²SCAN+rVV10 converged them, and any other method is a single point on those. This sort of step missed our check against measurements. Against 4 measured apparent activation energies, of silanes with silica's OH and of water with Al–CH₃, with zero-point terms added, r²SCAN+rVV10 was off by 0.27 eV on average (31% of their mean size), and too low in 2. On the same structures the error was 0.26 eV (30%) in HSE06-D3(BJ), 0.28 eV (33%) in rev-vdW-DF2, 0.48 eV (56%) in RPBE. Of 5 differences over 0.3 eV between those cases, r²SCAN+rVV10 had the right sign in 3, and was off by 0.45 eV (55%) on average. One reference was measured in supercritical CO₂, and one is our slope through two measured rates. No barrier of a metal precursor, or on a nitride, was checked. As a rough test of energies, one molecule's ligand exchanges in r²SCAN+rVV10 released this share of a whole cycle's measured heat, which includes the film's condensation: 72% for Al₂O₃. RPBE has no dispersion term, so can put a state that dispersion binds, as it does a large adsorbed molecule, far too high. The methods' agreement is therefore also counted without it. A value “on a cluster” is a hybrid's on the slab, corrected to the named method on a cluster that is cut from it, and so isn't independent of that hybrid's."}], "members": [{"member": "Al", "note": "Its own record lists a doubt. In its adsorbed state a bond of the surface's own has already changed. Its barrier is out of a deeper well, in which a bond has already changed.", "r²SCAN+rVV10": -0.8, "HSE06-D3(BJ)": -0.84, "rev-vdW-DF2": -0.71, "RPBE": -0.11, "ωB97M-V": -0.71}, {"member": "B", "r²SCAN+rVV10": -1.39, "CCSD(T) on a cluster": -1.31, "HSE06-D3(BJ)": -1.36, "rev-vdW-DF2": -1.25, "RPBE": -0.55, "ωB97M-V": -1.34}], "agreement": {"margin": 0.03, "all methods but RPBE and CCSD(T) on a cluster": {"on_each_member's_sign": {"agree": 2, "disagree": 0}, "on_each_pair's_order": {"agree": 1, "disagree": 0}}, "all methods": {"on_each_member's_sign": {"agree": 2, "disagree": 0}, "on_each_pair's_order": {"agree": 1, "disagree": 0}}, "HSE06-D3(BJ) against r²SCAN+rVV10": {"on_each_member's_sign": {"agree": 2, "disagree": 0}, "on_each_pair's_order": {"agree": 1, "disagree": 0}, "mean_difference": -0.005, "mean_absolute_difference_as_percent_of_the_mean_size": 3.2, "mean_absolute_difference_in_changes_between_members_as_percent_of_their_mean_size": 11.9}, "rev-vdW-DF2 against r²SCAN+rVV10": {"on_each_member's_sign": {"agree": 2, "disagree": 0}, "on_each_pair's_order": {"agree": 1, "disagree": 0}, "mean_difference": 0.115, "mean_absolute_difference_as_percent_of_the_mean_size": 10.5, "mean_absolute_difference_in_changes_between_members_as_percent_of_their_mean_size": 8.5}, "ωB97M-V against r²SCAN+rVV10": {"on_each_member's_sign": {"agree": 2, "disagree": 0}, "on_each_pair's_order": {"agree": 1, "disagree": 0}, "mean_difference": 0.07, "mean_absolute_difference_as_percent_of_the_mean_size": 6.4, "mean_absolute_difference_in_changes_between_members_as_percent_of_their_mean_size": 6.8}, "RPBE against r²SCAN+rVV10": {"on_each_member's_sign": {"agree": 2, "disagree": 0}, "on_each_pair's_order": {"agree": 1, "disagree": 0}, "mean_difference": 0.765, "mean_absolute_difference_as_percent_of_the_mean_size": 69.9, "mean_absolute_difference_in_changes_between_members_as_percent_of_their_mean_size": 25.4}}}, {"quantity": "the reaction energy, in eV", "methods_and_checks": [{"for": ["Al"], "about": "Plane-wave PAW DFT on slabs in the DFT code, with no zero-point terms. A learned potential proposed the structures, r²SCAN+rVV10 converged them, and any other method is a single point on those. This sort of step missed our check against measurements. Against 4 measured apparent activation energies, of silanes with silica's OH and of water with Al–CH₃, with zero-point terms added, r²SCAN+rVV10 was off by 0.27 eV on average (31% of their mean size), and too low in 2. On the same structures the error was 0.26 eV (30%) in HSE06-D3(BJ), 0.28 eV (33%) in rev-vdW-DF2, 0.48 eV (56%) in RPBE. Of 5 differences over 0.3 eV between those cases, r²SCAN+rVV10 had the right sign in 3, and was off by 0.45 eV (55%) on average. One reference was measured in supercritical CO₂, and one is our slope through two measured rates. No barrier of a metal precursor, or on a nitride, was checked. As a rough test of energies, one molecule's ligand exchanges in r²SCAN+rVV10 released this share of a whole cycle's measured heat, which includes the film's condensation: 72% for Al₂O₃. RPBE has no dispersion term, so can put a state that dispersion binds, as it does a large adsorbed molecule, far too high. The methods' agreement is therefore also counted without it."}, {"for": ["B"], "about": "Plane-wave PAW DFT on slabs in the DFT code, with no zero-point terms. A learned potential proposed the structures, r²SCAN+rVV10 converged them, and any other method is a single point on those. This sort of step missed our check against measurements. Against 4 measured apparent activation energies, of silanes with silica's OH and of water with Al–CH₃, with zero-point terms added, r²SCAN+rVV10 was off by 0.27 eV on average (31% of their mean size), and too low in 2. On the same structures the error was 0.26 eV (30%) in HSE06-D3(BJ), 0.28 eV (33%) in rev-vdW-DF2, 0.48 eV (56%) in RPBE. Of 5 differences over 0.3 eV between those cases, r²SCAN+rVV10 had the right sign in 3, and was off by 0.45 eV (55%) on average. One reference was measured in supercritical CO₂, and one is our slope through two measured rates. No barrier of a metal precursor, or on a nitride, was checked. As a rough test of energies, one molecule's ligand exchanges in r²SCAN+rVV10 released this share of a whole cycle's measured heat, which includes the film's condensation: 72% for Al₂O₃. RPBE has no dispersion term, so can put a state that dispersion binds, as it does a large adsorbed molecule, far too high. The methods' agreement is therefore also counted without it. A value “on a cluster” is a hybrid's on the slab, corrected to the named method on a cluster that is cut from it, and so isn't independent of that hybrid's."}], "members": [{"member": "Al", "note": "Its own record lists a doubt. Its barrier is out of a deeper well, in which a bond has already changed.", "r²SCAN+rVV10": 0.45, "HSE06-D3(BJ)": 0.51, "rev-vdW-DF2": 0.42, "RPBE": 0.54, "ωB97M-V": 0.6}, {"member": "B", "r²SCAN+rVV10": -0.54, "CCSD(T) on a cluster": -0.38, "HSE06-D3(BJ)": -0.48, "rev-vdW-DF2": -0.49, "RPBE": -0.34, "ωB97M-V": -0.44}], "agreement": {"margin": 0.03, "all methods but RPBE and CCSD(T) on a cluster": {"on_each_member's_sign": {"agree": 2, "disagree": 0}, "on_each_pair's_order": {"agree": 1, "disagree": 0}}, "all methods": {"on_each_member's_sign": {"agree": 2, "disagree": 0}, "on_each_pair's_order": {"agree": 1, "disagree": 0}}, "HSE06-D3(BJ) against r²SCAN+rVV10": {"on_each_member's_sign": {"agree": 2, "disagree": 0}, "on_each_pair's_order": {"agree": 1, "disagree": 0}, "mean_difference": 0.06, "mean_absolute_difference_as_percent_of_the_mean_size": 12.1, "mean_absolute_difference_in_changes_between_members_as_percent_of_their_mean_size": 0.0}, "rev-vdW-DF2 against r²SCAN+rVV10": {"on_each_member's_sign": {"agree": 2, "disagree": 0}, "on_each_pair's_order": {"agree": 1, "disagree": 0}, "mean_difference": 0.01, "mean_absolute_difference_as_percent_of_the_mean_size": 8.1, "mean_absolute_difference_in_changes_between_members_as_percent_of_their_mean_size": 8.1}, "ωB97M-V against r²SCAN+rVV10": {"on_each_member's_sign": {"agree": 2, "disagree": 0}, "on_each_pair's_order": {"agree": 1, "disagree": 0}, "mean_difference": 0.125, "mean_absolute_difference_as_percent_of_the_mean_size": 25.3, "mean_absolute_difference_in_changes_between_members_as_percent_of_their_mean_size": 5.1}, "RPBE against r²SCAN+rVV10": {"on_each_member's_sign": {"agree": 2, "disagree": 0}, "on_each_pair's_order": {"agree": 1, "disagree": 0}, "mean_difference": 0.145, "mean_absolute_difference_as_percent_of_the_mean_size": 29.3, "mean_absolute_difference_in_changes_between_members_as_percent_of_their_mean_size": 11.1}}}]}